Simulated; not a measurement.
{"material": "amorphous Ti₀.₇Al₀.₃O₁.₁₃N₀.₄₈ on GaN", "family": "amorphous insulators on GaN and silicon carbide", "design": {"channel": "GaN", "host": "Ti", "guest": "Al", "share": 0.3, "nitrogen": 0.3}, "what": "one periodic stack of amorphous Ti₀.₇Al₀.₃O₁.₁₃N₀.₄₈ and GaN(0001), with two interfaces", "formula": "Al14Ga120Ti32H18N144O58", "method": "Quenched from the melt with the learned potential PET-MAD, and partly relaxed in r²SCAN with the channel's inner planes held. The barriers use this stack's line-up, HSE06 edges for the channel, and dielectric-dependent PBE0 edges for the vibrating glass. The channel is two mirrored halves, whose backs are capped with hydrogen and face each other across a gap.", "check_against_measurements": {"summary": "Barriers for holes were compared with 18 photoemission values from three groups, mostly of simple oxides on GaN. A change of insulator within one group's values was 0.63 eV off, against 1.03 eV for predicting no change, but among the metal oxides alone it was hardly better than predicting no change. Barriers for electrons failed the same check (1.6 eV off, no better than no change), and oxynitrides, the interface's own dipole and the other properties are unchecked.", "properties": {"barrier for holes": {"bar": "missed, with an error in a change of 0.63 eV, where 0.5 was allowed and predicting no change gives 1.03", "least_change_taken_as_resolved": "0.65 eV"}}, "failed": {"barrier for electrons": "an error in a change of 1.63 eV, against a bar of 0.50 and 1.60 for predicting no change"}}, "known_limit": "Against 12 measured cases on GaN and SiC, ten of this method's conduction edges were within about 0.8 eV, as often high as low. MgO's was about 3 eV too low, and that of an oxide of Al and Ti 1.5 eV too high. So a change in the barrier for electrons between insulators was no better than predicting none.", "caveats": ["By our own rule, a cell is partly crystallised if its cations' strongest Bragg peak is over half a perfect crystal's. Glassy ones have 0.15 to 0.4 of it, and some lie between.", "The hybrid's gaps of these glasses can miss those of real films by about 2 eV either way. Silica's is 9.9 eV against a measured 8.9 (Afanas'ev and Stesmans, 2000), and MgO's barriers on GaN are 2.3 eV for holes and 0.1 for electrons, against a measured 1.2 and 2.8 (Supardan and colleagues, 2019)."], "why_null": "On GaN, this method put the conduction edge about 3 eV too low for MgO, and 1.5 eV too high for an oxide of Al and Ti, so it gives no barrier for electrons for insulators like those.", "against_photoemission": "This very pair wasn't compared. In the check's TiO₂ on GaN, the insulator's conduction edge over the channel's valence edge is 0.53 eV above one group's measured value, and the barrier for holes is 0.34 eV above one group's measured value. Nitrogen moves the valence edge, and this design may miss by another amount.", "quench_ps": 13.8, "partly_crystallised": false, "strongest_bragg_peak_of_the_cations": 0.278, "barriers_ev": {"electrons": null, "holes": 0.069}, "r2scan_gap_at_one_k_point_ev": 1.805, "largest_force_left_ev_angstrom": 0.14, "structure_from_learned_potential": {"lattice_angstrom": [[9.567, 5.524, 0.0], [-9.567, 5.524, 0.0], [0.0, 0.0, 45.765]], "sites_fractional": [["Ga", 0.998, 0.4989, 0.6111], ["Ga", 0.1625, 0.831, 0.6101], ["Ga", 0.9921, 0.9932, 0.6135], ["Ga", 0.1619, 0.3252, 0.6136], ["Ga", 0.3295, 0.6636, 0.6101], ["Ga", 0.3277, 0.1649, 0.6104], ["Ga", 0.4951, 0.4976, 0.6099], ["Ga", 0.6627, 0.8307, 0.6146], ["Ga", 0.4946, 0.9986, 0.6122], ["Ga", 0.6564, 0.3274, 0.6159], ["Ga", 0.8298, 0.6623, 0.6122], ["Ga", 0.8326, 0.17, 0.6151], ["N", 0.1647, 0.6645, 0.5974], ["N", 0.3303, 0.9982, 0.5977], ["N", 0.157, 0.1578, 0.5983], ["N", 0.3266, 0.495, 0.5987], ["N", 0.4996, 0.8336, 0.5993], ["N", 0.4963, 0.3319, 0.5979], ["N", 0.6648, 0.6677, 0.5986], ["N", 0.8267, 0.9993, 0.6007], ["N", 0.6629, 0.1654, 0.6005], ["N", 0.8252, 0.4932, 0.5997], ["N", 0.9944, 0.8287, 0.5986], ["N", 0.9994, 0.3312, 0.5989], ["Ga", 0.1662, 0.6661, 0.5552], ["Ga", 0.3334, 0.9999, 0.5555], ["Ga", 0.165, 0.1654, 0.556], ["Ga", 0.3317, 0.4985, 0.5558], ["Ga", 0.5011, 0.8341, 0.5562], ["Ga", 0.5005, 0.3331, 0.5557], ["Ga", 0.667, 0.6677, 0.556], ["Ga", 0.8323, 0.0003, 0.5572], ["Ga", 0.6669, 0.1673, 0.5571], ["Ga", 0.8316, 0.4986, 0.5566], ["Ga", 0.9991, 0.8331, 0.5559], ["Ga", 0.0001, 0.3325, 0.5565], ["N", 0.0, 0.5, 0.5423], ["N", 0.1667, 0.8333, 0.5423], ["N", 0.0, 0.0, 0.5423], ["N", 0.1667, 0.3333, 0.5423], ["N", 0.3333, 0.6667, 0.5423], ["N", 0.3333, 0.1667, 0.5423], ["N", 0.5, 0.5, 0.5423], ["N", 0.6667, 0.8333, 0.5423], ["N", 0.5, 0.0, 0.5423], ["N", 0.6667, 0.3333, 0.5423], ["N", 0.8333, 0.6667, 0.5423], ["N", 0.8333, 0.1667, 0.5423], ["Ga", 0.0, 0.5, 0.4996], ["Ga", 0.1667, 0.8333, 0.4996], ["Ga", 0.0, 0.0, 0.4996], ["Ga", 0.1667, 0.3333, 0.4996], ["Ga", 0.3333, 0.6667, 0.4996], ["Ga", 0.3333, 0.1667, 0.4996], ["Ga", 0.5, 0.5, 0.4996], ["Ga", 0.6667, 0.8333, 0.4996], ["Ga", 0.5, 0.0, 0.4996], ["Ga", 0.6667, 0.3333, 0.4996], ["Ga", 0.8333, 0.6667, 0.4996], ["Ga", 0.8333, 0.1667, 0.4996], ["N", 0.1667, 0.6667, 0.4856], ["N", 0.3333, 1.0, 0.4856], ["N", 0.1667, 0.1667, 0.4856], ["N", 0.3333, 0.5, 0.4856], ["N", 0.5, 0.8333, 0.4856], ["N", 0.5, 0.3333, 0.4856], ["N", 0.6667, 0.6667, 0.4856], ["N", 0.8333, 1.0, 0.4856], ["N", 0.6667, 0.1667, 0.4856], ["N", 0.8333, 0.5, 0.4856], ["N", 0.0, 0.8333, 0.4856], ["N", 1.0, 0.3333, 0.4856], ["Ga", 0.1667, 0.6667, 0.4428], ["Ga", 0.3333, 1.0, 0.4428], ["Ga", 0.1667, 0.1667, 0.4428], ["Ga", 0.3333, 0.5, 0.4428], ["Ga", 0.5, 0.8333, 0.4428], ["Ga", 0.5, 0.3333, 0.4428], ["Ga", 0.6667, 0.6667, 0.4428], ["Ga", 0.8333, 1.0, 0.4428], ["Ga", 0.6667, 0.1667, 0.4428], ["Ga", 0.8333, 0.5, 0.4428], ["Ga", 0.0, 0.8333, 0.4428], ["Ga", 1.0, 0.3333, 0.4428], ["N", 0.0, 0.5, 0.4288], ["N", 0.1667, 0.8333, 0.4288], ["N", 0.0, 0.0, 0.4288], ["N", 0.1667, 0.3333, 0.4288], ["N", 0.3333, 0.6667, 0.4288], ["N", 0.3333, 0.1667, 0.4288], ["N", 0.5, 0.5, 0.4288], ["N", 0.6667, 0.8333, 0.4288], ["N", 0.5, 0.0, 0.4288], ["N", 0.6667, 0.3333, 0.4288], ["N", 0.8333, 0.6667, 0.4288], ["N", 0.8333, 0.1667, 0.4288], ["Ga", 0.0, 0.5, 0.3861], ["Ga", 0.1667, 0.8333, 0.3861], ["Ga", 0.0, 0.0, 0.3861], ["Ga", 0.1667, 0.3333, 0.3861], ["Ga", 0.3333, 0.6667, 0.3861], ["Ga", 0.3333, 0.1667, 0.3861], ["Ga", 0.5, 0.5, 0.3861], ["Ga", 0.6667, 0.8333, 0.3861], ["Ga", 0.5, 0.0, 0.3861], ["Ga", 0.6667, 0.3333, 0.3861], ["Ga", 0.8333, 0.6667, 0.3861], ["Ga", 0.8333, 0.1667, 0.3861], ["N", 0.1667, 0.6667, 0.3721], ["N", 0.3333, 1.0, 0.3721], ["N", 0.1667, 0.1667, 0.3721], ["N", 0.3333, 0.5, 0.3721], ["N", 0.5, 0.8333, 0.3721], ["N", 0.5, 0.3333, 0.3721], ["N", 0.6667, 0.6667, 0.3721], ["N", 0.8333, 1.0, 0.3721], ["N", 0.6667, 0.1667, 0.3721], ["N", 0.8333, 0.5, 0.3721], ["N", 0.0, 0.8333, 0.3721], ["N", 1.0, 0.3333, 0.3721], ["H", 0.3333, 1.0, 0.3498], ["H", 0.1667, 0.1667, 0.3498], ["H", 0.3333, 0.5, 0.3498], ["H", 0.5, 0.8333, 0.3498], ["H", 0.6667, 0.6667, 0.3498], ["H", 0.6667, 0.1667, 0.3498], ["H", 0.8333, 0.5, 0.3498], ["H", 0.0, 0.8333, 0.3498], ["H", 1.0, 0.3333, 0.3498], ["Ga", 0.0049, 0.4997, 0.0012], ["Ga", 0.1694, 0.8344, 0.9998], ["Ga", 0.0029, 0.9999, 0.0001], ["Ga", 0.1732, 0.3409, 0.9991], ["Ga", 0.3369, 0.6703, 0.0015], ["Ga", 0.3375, 0.1708, 0.9981], ["Ga", 0.5049, 0.5041, 0.9995], ["Ga", 0.6698, 0.8358, 0.0035], ["Ga", 0.5059, 0.007, 0.9994], ["Ga", 0.6751, 0.3359, 0.999], ["Ga", 0.8346, 0.6697, 0.0006], ["Ga", 0.844, 0.1665, 0.9974], ["N", 0.1695, 0.6695, 0.0149], ["N", 0.3362, 0.0034, 0.0136], ["N", 0.1704, 0.1712, 0.0124], ["N", 0.3388, 0.5032, 0.0144], ["N", 0.5025, 0.8394, 0.014], ["N", 0.5067, 0.336, 0.0128], ["N", 0.6681, 0.6668, 0.0155], ["N", 0.8385, 0.0022, 0.0146], ["N", 0.6769, 0.1697, 0.0125], ["N", 0.8369, 0.5025, 0.0141], ["N", 0.0036, 0.8343, 0.0143], ["N", 0.0048, 0.3331, 0.0144], ["Ga", 0.1667, 0.6672, 0.0571], ["Ga", 0.3336, 0.0005, 0.0563], ["Ga", 0.1675, 0.1677, 0.0559], ["Ga", 0.3338, 0.4999, 0.0568], ["Ga", 0.4999, 0.8344, 0.057], ["Ga", 0.501, 0.3336, 0.056], ["Ga", 0.6667, 0.6658, 0.0574], ["Ga", 0.8349, 0.0014, 0.057], ["Ga", 0.6688, 0.1673, 0.0559], ["Ga", 0.8335, 0.5001, 0.0567], ["Ga", 0.0006, 0.8334, 0.0568], ["Ga", 0.0005, 0.3328, 0.0566], ["N", 0.0, 0.5, 0.0707], ["N", 0.1667, 0.8333, 0.0707], ["N", 0.0, 0.0, 0.0707], ["N", 0.1667, 0.3333, 0.0707], ["N", 0.3333, 0.6667, 0.0707], ["N", 0.3333, 0.1667, 0.0707], ["N", 0.5, 0.5, 0.0707], ["N", 0.6667, 0.8333, 0.0707], ["N", 0.5, 0.0, 0.0707], ["N", 0.6667, 0.3333, 0.0707], ["N", 0.8333, 0.6667, 0.0707], ["N", 0.8333, 0.1667, 0.0707], ["Ga", 0.0, 0.5, 0.1135], ["Ga", 0.1667, 0.8333, 0.1135], ["Ga", 0.0, 0.0, 0.1135], ["Ga", 0.1667, 0.3333, 0.1135], ["Ga", 0.3333, 0.6667, 0.1135], ["Ga", 0.3333, 0.1667, 0.1135], ["Ga", 0.5, 0.5, 0.1135], ["Ga", 0.6667, 0.8333, 0.1135], ["Ga", 0.5, 0.0, 0.1135], ["Ga", 0.6667, 0.3333, 0.1135], ["Ga", 0.8333, 0.6667, 0.1135], ["Ga", 0.8333, 0.1667, 0.1135], ["N", 0.1667, 0.6667, 0.1275], ["N", 0.3333, 1.0, 0.1275], ["N", 0.1667, 0.1667, 0.1275], ["N", 0.3333, 0.5, 0.1275], ["N", 0.5, 0.8333, 0.1275], ["N", 0.5, 0.3333, 0.1275], ["N", 0.6667, 0.6667, 0.1275], ["N", 0.8333, 1.0, 0.1275], ["N", 0.6667, 0.1667, 0.1275], ["N", 0.8333, 0.5, 0.1275], ["N", 0.0, 0.8333, 0.1275], ["N", 1.0, 0.3333, 0.1275], ["Ga", 0.1667, 0.6667, 0.1702], ["Ga", 0.3333, 1.0, 0.1702], ["Ga", 0.1667, 0.1667, 0.1702], ["Ga", 0.3333, 0.5, 0.1702], ["Ga", 0.5, 0.8333, 0.1702], ["Ga", 0.5, 0.3333, 0.1702], ["Ga", 0.6667, 0.6667, 0.1702], ["Ga", 0.8333, 1.0, 0.1702], ["Ga", 0.6667, 0.1667, 0.1702], ["Ga", 0.8333, 0.5, 0.1702], ["Ga", 0.0, 0.8333, 0.1702], ["Ga", 1.0, 0.3333, 0.1702], ["N", 0.0, 0.5, 0.1842], ["N", 0.1667, 0.8333, 0.1842], ["N", 0.0, 0.0, 0.1842], ["N", 0.1667, 0.3333, 0.1842], ["N", 0.3333, 0.6667, 0.1842], ["N", 0.3333, 0.1667, 0.1842], ["N", 0.5, 0.5, 0.1842], ["N", 0.6667, 0.8333, 0.1842], ["N", 0.5, 0.0, 0.1842], ["N", 0.6667, 0.3333, 0.1842], ["N", 0.8333, 0.6667, 0.1842], ["N", 0.8333, 0.1667, 0.1842], ["Ga", 0.0, 0.5, 0.227], ["Ga", 0.1667, 0.8333, 0.227], ["Ga", 0.0, 0.0, 0.227], ["Ga", 0.1667, 0.3333, 0.227], ["Ga", 0.3333, 0.6667, 0.227], ["Ga", 0.3333, 0.1667, 0.227], ["Ga", 0.5, 0.5, 0.227], ["Ga", 0.6667, 0.8333, 0.227], ["Ga", 0.5, 0.0, 0.227], ["Ga", 0.6667, 0.3333, 0.227], ["Ga", 0.8333, 0.6667, 0.227], ["Ga", 0.8333, 0.1667, 0.227], ["N", 0.1667, 0.6667, 0.241], ["N", 0.3333, 1.0, 0.241], ["N", 0.1667, 0.1667, 0.241], ["N", 0.3333, 0.5, 0.241], ["N", 0.5, 0.8333, 0.241], ["N", 0.5, 0.3333, 0.241], ["N", 0.6667, 0.6667, 0.241], ["N", 0.8333, 1.0, 0.241], ["N", 0.6667, 0.1667, 0.241], ["N", 0.8333, 0.5, 0.241], ["N", 0.0, 0.8333, 0.241], ["N", 1.0, 0.3333, 0.241], ["H", 0.3333, 1.0, 0.2633], ["H", 0.1667, 0.1667, 0.2633], ["H", 0.3333, 0.5, 0.2633], ["H", 0.5, 0.8333, 0.2633], ["H", 0.6667, 0.6667, 0.2633], ["H", 0.6667, 0.1667, 0.2633], ["H", 0.8333, 0.5, 0.2633], ["H", 0.0, 0.8333, 0.2633], ["H", 1.0, 0.3333, 0.2633], ["N", 0.7438, 0.9457, 0.8087], ["O", 0.2258, 0.4172, 0.7474], ["O", 0.7076, 0.3463, 0.9571], ["O", 0.7654, 0.044, 0.8655], ["N", 0.3234, 0.5325, 0.8615], ["O", 0.022, 0.5738, 0.8533], ["Ti", 0.5497, 0.5763, 0.8865], ["Ti", 0.0633, 0.7915, 0.8335], ["O", 0.4993, 0.0391, 0.9592], ["Ti", 0.3738, 0.6955, 0.8842], ["Al", 0.8472, 0.8256, 0.8838], ["O", 0.2462, 0.7491, 0.7037], ["Al", 0.1661, 0.6614, 0.9445], ["O", 0.7618, 0.4815, 0.7576], ["O", 0.0868, 0.1507, 0.7104], ["N", 0.6408, 0.5905, 0.7026], ["Ti", 0.6322, 0.9077, 0.844], ["O", 0.6896, 0.1701, 0.9061], ["O", 0.826, 0.3941, 0.7022], ["O", 0.9975, 0.9709, 0.9597], ["Al", 0.5914, 0.1847, 0.83], ["O", 0.0063, 0.9104, 0.9058], ["N", 0.9768, 0.6425, 0.9163], ["Al", 0.6103, 0.3347, 0.7709], ["N", 0.9656, 0.6393, 0.8014], ["O", 0.6461, 0.8001, 0.6575], ["N", 0.6, 0.7266, 0.8606], ["O", 0.6359, 0.9604, 0.7567], ["N", 0.4992, 0.5175, 0.9571], ["Ti", 0.4098, 0.3018, 0.8341], ["N", 0.008, 0.4968, 0.9599], ["Ti", 0.6709, 0.6922, 0.9429], ["O", 0.3375, 0.406, 0.909], ["O", 0.4002, 0.6022, 0.7042], ["N", 0.2157, 0.6132, 0.9085], ["Ti", 0.3201, 0.547, 0.7771], ["O", 0.355, 0.6858, 0.6512], ["Ti", 0.9369, 0.3665, 0.6756], ["N", 0.0456, 0.8399, 0.7529], ["O", 0.1639, 0.811, 0.6499], ["O", 0.9465, 0.9443, 0.6527], ["Ti", 0.0138, 0.3346, 0.9398], ["O", 0.9005, 0.8228, 0.8469], ["Al", 0.0769, 0.2873, 0.7283], ["Al", 0.129, 0.6455, 0.7829], ["O", 0.0872, 0.409, 0.7011], ["O", 0.2936, 0.0774, 0.6983], ["N", 0.8214, 0.6607, 0.9584], ["Al", 0.396, 0.8532, 0.8184], ["O", 0.0053, 0.5065, 0.6509], ["Ti", 0.4801, 0.5059, 0.7242], ["N", 0.6113, 0.3152, 0.6573], ["Ti", 0.815, 0.8145, 0.6753], ["O", 0.1839, 0.8724, 0.8627], ["Ti", 0.4594, 0.5846, 0.8329], ["Ti", 0.3589, 0.1566, 0.7355], ["O", 0.381, 0.4221, 0.8086], ["Al", 0.3283, 0.9994, 0.9454], ["Ti", 0.2014, 0.591, 0.7261], ["Ti", 0.0022, 0.7993, 0.9361], ["O", 0.4377, 0.1436, 0.8508], ["O", 0.0935, 0.9544, 0.8101], ["Al", 0.5543, 0.0608, 0.7456], ["N", 0.3443, 0.1697, 0.9565], ["Al", 0.0398, 0.5577, 0.8909], ["N", 0.9415, 0.045, 0.7703], ["Ti", 0.5826, 0.1932, 0.9295], ["O", 0.3719, 0.3411, 0.6996], ["Al", 0.8569, 0.513, 0.9448], ["Ti", 0.4194, 0.3364, 0.9359], ["Ti", 0.2004, 0.9445, 0.7776], ["Ti", 0.4706, 0.1421, 0.675], ["Ti", 0.2282, 0.2087, 0.6791], ["O", 0.6744, 0.8254, 0.9637], ["N", 0.4283, 0.8607, 0.8602], ["O", 0.8495, 0.2071, 0.6545], ["N", 0.1782, 0.8323, 0.9567], ["Ti", 0.3002, 0.8095, 0.6682], ["O", 0.8028, 0.6508, 0.6535], ["O", 0.9108, 0.2425, 0.7426], ["N", 0.0331, 0.5536, 0.747], ["N", 0.773, 0.7529, 0.7822], ["Ti", 0.6236, 0.8002, 0.7781], ["O", 0.5009, 0.5178, 0.6505], ["Al", 0.3598, 0.984, 0.8724], ["O", 0.9358, 0.3798, 0.9052], ["O", 0.8705, 0.8792, 0.711], ["Ti", 0.0116, 0.9867, 0.7395], ["O", 0.4887, 0.6701, 0.9143], ["O", 0.682, 0.2248, 0.7611], ["O", 0.5061, 0.6111, 0.7596], ["O", 0.5492, 0.3328, 0.913], ["O", 0.3195, 0.6652, 0.9613], ["O", 0.4585, 0.9872, 0.6542], ["O", 0.54, 0.1215, 0.7098], ["O", 0.7552, 0.2838, 0.8487], ["Ti", 0.8932, 0.9084, 0.8045], ["O", 0.3931, 0.0342, 0.9094], ["Ti", 0.8343, 0.2291, 0.8761], ["O", 0.5566, 0.0209, 0.817], ["Ti", 0.9942, 0.4206, 0.8274], ["N", 0.4707, 0.7309, 0.8079], ["O", 0.1513, 0.5124, 0.8033], ["O", 0.7858, 0.9062, 0.9112], ["O", 0.2438, 0.2385, 0.8547], ["N", 0.026, 0.3232, 0.8564], ["Ti", 0.8206, 0.1176, 0.7774], ["Al", 0.4792, 0.6486, 0.6698], ["Al", 0.3449, 0.5421, 0.9392], ["O", 0.323, 0.1576, 0.6501], ["O", 0.5255, 0.4541, 0.8546], ["O", 0.0491, 0.2126, 0.9089], ["N", 0.3883, 0.038, 0.7593], ["O", 0.2015, 0.1092, 0.7564], ["N", 0.2985, 0.6803, 0.76], ["N", 0.2306, 0.8188, 0.8035], ["Ti", 0.1821, 0.3316, 0.8764], ["O", 0.886, 0.2684, 0.8013], ["N", 0.8951, 0.167, 0.9568], ["Ti", 0.9338, 0.0423, 0.9307], ["O", 0.194, 0.3844, 0.9577], ["Ti", 0.6428, 0.4955, 0.6701], ["Ti", 0.8876, 0.669, 0.7696], ["Ti", 0.8617, 0.3922, 0.7404], ["O", 0.5572, 0.2967, 0.8075], ["O", 0.487, 0.3424, 0.748], ["O", 0.1713, 0.2917, 0.6527], ["O", 0.7251, 0.6539, 0.9018]]}, "structure_after_r2scan": {"lattice_angstrom": [[9.567, 5.524, 0.0], [-9.567, 5.524, 0.0], [0.0, 0.0, 45.765]], "sites_fractional": [["Ga", 0.998, 0.4985, 0.6118], ["Ga", 0.162, 0.8312, 0.6107], ["Ga", 0.992, 0.9932, 0.6139], ["Ga", 0.162, 0.3251, 0.6141], ["Ga", 0.3289, 0.6633, 0.6105], ["Ga", 0.3273, 0.1642, 0.6117], ["Ga", 0.4951, 0.4982, 0.6102], ["Ga", 0.6629, 0.831, 0.6149], ["Ga", 0.4938, 0.9981, 0.6129], ["Ga", 0.6561, 0.3276, 0.6168], ["Ga", 0.8295, 0.6626, 0.6124], ["Ga", 0.8329, 0.17, 0.6154], ["N", 0.1643, 0.6647, 0.5977], ["N", 0.33, 0.9982, 0.598], ["N", 0.1576, 0.1579, 0.5987], ["N", 0.3263, 0.4952, 0.5987], ["N", 0.4992, 0.8335, 0.5995], ["N", 0.4955, 0.3316, 0.5985], ["N", 0.6648, 0.6679, 0.5986], ["N", 0.8269, 0.9994, 0.6008], ["N", 0.6625, 0.1652, 0.6009], ["N", 0.8256, 0.4934, 0.6], ["N", 0.9942, 0.8288, 0.5987], ["N", 0.9996, 0.3313, 0.5991], ["Ga", 0.1661, 0.6662, 0.5556], ["Ga", 0.3334, 0.0001, 0.5559], ["Ga", 0.1652, 0.1654, 0.5564], ["Ga", 0.3316, 0.4985, 0.556], ["Ga", 0.5011, 0.8343, 0.5565], ["Ga", 0.5003, 0.3329, 0.5562], ["Ga", 0.6671, 0.6678, 0.5562], ["Ga", 0.8323, 0.0003, 0.5574], ["Ga", 0.6667, 0.1673, 0.5575], ["Ga", 0.8315, 0.4985, 0.5569], ["Ga", 0.9991, 0.8331, 0.5561], ["Ga", 0.0002, 0.3327, 0.5567], ["N", 0.0, 0.5, 0.5423], ["N", 0.1667, 0.8333, 0.5423], ["N", 0.0, 0.0, 0.5423], ["N", 0.1667, 0.3333, 0.5423], ["N", 0.3333, 0.6667, 0.5423], ["N", 0.3333, 0.1667, 0.5423], ["N", 0.5, 0.5, 0.5423], ["N", 0.6667, 0.8333, 0.5423], ["N", 0.5, 0.0, 0.5423], ["N", 0.6667, 0.3333, 0.5423], ["N", 0.8333, 0.6667, 0.5423], ["N", 0.8333, 0.1667, 0.5423], ["Ga", 0.0, 0.5, 0.4996], ["Ga", 0.1667, 0.8333, 0.4996], ["Ga", 0.0, 0.0, 0.4996], ["Ga", 0.1667, 0.3333, 0.4996], ["Ga", 0.3333, 0.6667, 0.4996], ["Ga", 0.3333, 0.1667, 0.4996], ["Ga", 0.5, 0.5, 0.4996], ["Ga", 0.6667, 0.8333, 0.4996], ["Ga", 0.5, 0.0, 0.4996], ["Ga", 0.6667, 0.3333, 0.4996], ["Ga", 0.8333, 0.6667, 0.4996], ["Ga", 0.8333, 0.1667, 0.4996], ["N", 0.1667, 0.6667, 0.4856], ["N", 0.3333, 1.0, 0.4856], ["N", 0.1667, 0.1667, 0.4856], ["N", 0.3333, 0.5, 0.4856], ["N", 0.5, 0.8333, 0.4856], ["N", 0.5, 0.3333, 0.4856], ["N", 0.6667, 0.6667, 0.4856], ["N", 0.8333, 1.0, 0.4856], ["N", 0.6667, 0.1667, 0.4856], ["N", 0.8333, 0.5, 0.4856], ["N", 0.0, 0.8333, 0.4856], ["N", 1.0, 0.3333, 0.4856], ["Ga", 0.1667, 0.6667, 0.4428], ["Ga", 0.3333, 1.0, 0.4428], ["Ga", 0.1667, 0.1667, 0.4428], ["Ga", 0.3333, 0.5, 0.4428], ["Ga", 0.5, 0.8333, 0.4428], ["Ga", 0.5, 0.3333, 0.4428], ["Ga", 0.6667, 0.6667, 0.4428], ["Ga", 0.8333, 1.0, 0.4428], ["Ga", 0.6667, 0.1667, 0.4428], ["Ga", 0.8333, 0.5, 0.4428], ["Ga", 0.0, 0.8333, 0.4428], ["Ga", 1.0, 0.3333, 0.4428], ["N", 0.0, 0.5, 0.4288], ["N", 0.1667, 0.8333, 0.4288], ["N", 0.0, 0.0, 0.4288], ["N", 0.1667, 0.3333, 0.4288], ["N", 0.3333, 0.6667, 0.4288], ["N", 0.3333, 0.1667, 0.4288], ["N", 0.5, 0.5, 0.4288], ["N", 0.6667, 0.8333, 0.4288], ["N", 0.5, 0.0, 0.4288], ["N", 0.6667, 0.3333, 0.4288], ["N", 0.8333, 0.6667, 0.4288], ["N", 0.8333, 0.1667, 0.4288], ["Ga", 0.0, 0.5, 0.3861], ["Ga", 0.1667, 0.8333, 0.3861], ["Ga", 0.0, 0.0, 0.3861], ["Ga", 0.1667, 0.3333, 0.3861], ["Ga", 0.3333, 0.6667, 0.3861], ["Ga", 0.3333, 0.1667, 0.3861], ["Ga", 0.5, 0.5, 0.3861], ["Ga", 0.6667, 0.8333, 0.3861], ["Ga", 0.5, 0.0, 0.3861], ["Ga", 0.6667, 0.3333, 0.3861], ["Ga", 0.8333, 0.6667, 0.3861], ["Ga", 0.8333, 0.1667, 0.3861], ["N", 0.1667, 0.6667, 0.3721], ["N", 0.3333, 1.0, 0.3721], ["N", 0.1667, 0.1667, 0.3721], ["N", 0.3333, 0.5, 0.3721], ["N", 0.5, 0.8333, 0.3721], ["N", 0.5, 0.3333, 0.3721], ["N", 0.6667, 0.6667, 0.3721], ["N", 0.8333, 1.0, 0.3721], ["N", 0.6667, 0.1667, 0.3721], ["N", 0.8333, 0.5, 0.3721], ["N", 0.0, 0.8333, 0.3721], ["N", 1.0, 0.3333, 0.3721], ["H", 0.3333, 1.0, 0.3498], ["H", 0.1667, 0.1667, 0.3498], ["H", 0.3333, 0.5, 0.3498], ["H", 0.5, 0.8333, 0.3498], ["H", 0.6667, 0.6667, 0.3498], ["H", 0.6667, 0.1667, 0.3498], ["H", 0.8333, 0.5, 0.3498], ["H", 0.0, 0.8333, 0.3498], ["H", 1.0, 0.3333, 0.3498], ["Ga", 0.0061, 0.5019, 0.0016], ["Ga", 0.1703, 0.8361, 0.0002], ["Ga", 0.0023, 0.0005, 0.9997], ["Ga", 0.173, 0.342, 0.9994], ["Ga", 0.3364, 0.6714, 0.001], ["Ga", 0.3368, 0.1722, 0.9989], ["Ga", 0.5023, 0.5021, 0.0001], ["Ga", 0.6715, 0.8362, 0.0018], ["Ga", 0.5062, 0.0086, 0.9996], ["Ga", 0.6767, 0.337, 0.9987], ["Ga", 0.8364, 0.6669, 0.0003], ["Ga", 0.8443, 0.1678, 0.9979], ["N", 0.1712, 0.6717, 0.0152], ["N", 0.3371, 0.005, 0.014], ["N", 0.1692, 0.1717, 0.0128], ["N", 0.3384, 0.505, 0.0146], ["N", 0.5046, 0.8401, 0.0133], ["N", 0.5077, 0.3364, 0.013], ["N", 0.6691, 0.667, 0.0147], ["N", 0.8378, 0.0019, 0.0144], ["N", 0.677, 0.1707, 0.0127], ["N", 0.8374, 0.5015, 0.0146], ["N", 0.0031, 0.8346, 0.0142], ["N", 0.0053, 0.3342, 0.0147], ["Ga", 0.167, 0.6675, 0.0572], ["Ga", 0.3336, 0.0006, 0.0564], ["Ga", 0.1669, 0.1676, 0.056], ["Ga", 0.3337, 0.5003, 0.0569], ["Ga", 0.5004, 0.8345, 0.0565], ["Ga", 0.5014, 0.3337, 0.0561], ["Ga", 0.6669, 0.6662, 0.0569], ["Ga", 0.8344, 0.0011, 0.0567], ["Ga", 0.6688, 0.1676, 0.0559], ["Ga", 0.8334, 0.5, 0.0568], ["Ga", 0.0003, 0.8334, 0.0566], ["Ga", 0.0005, 0.3329, 0.0567], ["N", 0.0, 0.5, 0.0707], ["N", 0.1667, 0.8333, 0.0707], ["N", 0.0, 0.0, 0.0707], ["N", 0.1667, 0.3333, 0.0707], ["N", 0.3333, 0.6667, 0.0707], ["N", 0.3333, 0.1667, 0.0707], ["N", 0.5, 0.5, 0.0707], ["N", 0.6667, 0.8333, 0.0707], ["N", 0.5, 0.0, 0.0707], ["N", 0.6667, 0.3333, 0.0707], ["N", 0.8333, 0.6667, 0.0707], ["N", 0.8333, 0.1667, 0.0707], ["Ga", 0.0, 0.5, 0.1135], ["Ga", 0.1667, 0.8333, 0.1135], ["Ga", 0.0, 0.0, 0.1135], ["Ga", 0.1667, 0.3333, 0.1135], ["Ga", 0.3333, 0.6667, 0.1135], ["Ga", 0.3333, 0.1667, 0.1135], ["Ga", 0.5, 0.5, 0.1135], ["Ga", 0.6667, 0.8333, 0.1135], ["Ga", 0.5, 0.0, 0.1135], ["Ga", 0.6667, 0.3333, 0.1135], ["Ga", 0.8333, 0.6667, 0.1135], ["Ga", 0.8333, 0.1667, 0.1135], ["N", 0.1667, 0.6667, 0.1275], ["N", 0.3333, 1.0, 0.1275], ["N", 0.1667, 0.1667, 0.1275], ["N", 0.3333, 0.5, 0.1275], ["N", 0.5, 0.8333, 0.1275], ["N", 0.5, 0.3333, 0.1275], ["N", 0.6667, 0.6667, 0.1275], ["N", 0.8333, 1.0, 0.1275], ["N", 0.6667, 0.1667, 0.1275], ["N", 0.8333, 0.5, 0.1275], ["N", 0.0, 0.8333, 0.1275], ["N", 1.0, 0.3333, 0.1275], ["Ga", 0.1667, 0.6667, 0.1702], ["Ga", 0.3333, 1.0, 0.1702], ["Ga", 0.1667, 0.1667, 0.1702], ["Ga", 0.3333, 0.5, 0.1702], ["Ga", 0.5, 0.8333, 0.1702], ["Ga", 0.5, 0.3333, 0.1702], ["Ga", 0.6667, 0.6667, 0.1702], ["Ga", 0.8333, 1.0, 0.1702], ["Ga", 0.6667, 0.1667, 0.1702], ["Ga", 0.8333, 0.5, 0.1702], ["Ga", 0.0, 0.8333, 0.1702], ["Ga", 1.0, 0.3333, 0.1702], ["N", 0.0, 0.5, 0.1842], ["N", 0.1667, 0.8333, 0.1842], ["N", 0.0, 0.0, 0.1842], ["N", 0.1667, 0.3333, 0.1842], ["N", 0.3333, 0.6667, 0.1842], ["N", 0.3333, 0.1667, 0.1842], ["N", 0.5, 0.5, 0.1842], ["N", 0.6667, 0.8333, 0.1842], ["N", 0.5, 0.0, 0.1842], ["N", 0.6667, 0.3333, 0.1842], ["N", 0.8333, 0.6667, 0.1842], ["N", 0.8333, 0.1667, 0.1842], ["Ga", 0.0, 0.5, 0.227], ["Ga", 0.1667, 0.8333, 0.227], ["Ga", 0.0, 0.0, 0.227], ["Ga", 0.1667, 0.3333, 0.227], ["Ga", 0.3333, 0.6667, 0.227], ["Ga", 0.3333, 0.1667, 0.227], ["Ga", 0.5, 0.5, 0.227], ["Ga", 0.6667, 0.8333, 0.227], ["Ga", 0.5, 0.0, 0.227], ["Ga", 0.6667, 0.3333, 0.227], ["Ga", 0.8333, 0.6667, 0.227], ["Ga", 0.8333, 0.1667, 0.227], ["N", 0.1667, 0.6667, 0.241], ["N", 0.3333, 1.0, 0.241], ["N", 0.1667, 0.1667, 0.241], ["N", 0.3333, 0.5, 0.241], ["N", 0.5, 0.8333, 0.241], ["N", 0.5, 0.3333, 0.241], ["N", 0.6667, 0.6667, 0.241], ["N", 0.8333, 1.0, 0.241], ["N", 0.6667, 0.1667, 0.241], ["N", 0.8333, 0.5, 0.241], ["N", 0.0, 0.8333, 0.241], ["N", 1.0, 0.3333, 0.241], ["H", 0.3333, 1.0, 0.2633], ["H", 0.1667, 0.1667, 0.2633], ["H", 0.3333, 0.5, 0.2633], ["H", 0.5, 0.8333, 0.2633], ["H", 0.6667, 0.6667, 0.2633], ["H", 0.6667, 0.1667, 0.2633], ["H", 0.8333, 0.5, 0.2633], ["H", 0.0, 0.8333, 0.2633], ["H", 1.0, 0.3333, 0.2633], ["N", 0.7517, 0.9573, 0.8101], ["O", 0.2321, 0.4202, 0.748], ["O", 0.7111, 0.3436, 0.9572], ["O", 0.7766, 0.0805, 0.8622], ["N", 0.3317, 0.556, 0.8606], ["O", 0.0303, 0.6139, 0.8546], ["Ti", 0.5601, 0.6024, 0.886], ["Ti", 0.0706, 0.7913, 0.8371], ["O", 0.4973, 0.0428, 0.9598], ["Ti", 0.3759, 0.7082, 0.8851], ["Al", 0.8522, 0.8414, 0.8844], ["O", 0.2475, 0.7537, 0.7042], ["Al", 0.1634, 0.6653, 0.9436], ["O", 0.7638, 0.4875, 0.7568], ["O", 0.0944, 0.1528, 0.712], ["N", 0.644, 0.5951, 0.703], ["Ti", 0.641, 0.9351, 0.8445], ["O", 0.6787, 0.1708, 0.9045], ["O", 0.8288, 0.3883, 0.7026], ["O", 0.9924, 0.9713, 0.9598], ["Al", 0.59, 0.2022, 0.8306], ["O", 0.0057, 0.9182, 0.9072], ["N", 0.0006, 0.6574, 0.9167], ["Al", 0.6116, 0.3424, 0.7711], ["N", 0.9612, 0.6107, 0.8023], ["O", 0.6466, 0.8017, 0.6575], ["N", 0.6117, 0.75, 0.8612], ["O", 0.6406, 0.9696, 0.7587], ["N", 0.4924, 0.5115, 0.9577], ["Ti", 0.4064, 0.3174, 0.8354], ["N", 0.0144, 0.5016, 0.9609], ["Ti", 0.671, 0.6716, 0.9451], ["O", 0.3298, 0.4116, 0.9088], ["O", 0.4053, 0.6117, 0.7048], ["N", 0.2134, 0.6002, 0.9088], ["Ti", 0.3239, 0.5494, 0.7776], ["O", 0.3536, 0.6855, 0.6514], ["Ti", 0.9412, 0.3646, 0.6761], ["N", 0.0408, 0.8331, 0.7559], ["O", 0.1612, 0.8111, 0.6505], ["O", 0.9464, 0.9439, 0.6529], ["Ti", 0.0128, 0.3387, 0.9409], ["O", 0.9023, 0.8259, 0.8483], ["Al", 0.0819, 0.2901, 0.729], ["Al", 0.1359, 0.6514, 0.7824], ["O", 0.0927, 0.4092, 0.7015], ["O", 0.3105, 0.0918, 0.7006], ["N", 0.8245, 0.648, 0.9583], ["Al", 0.3988, 0.8652, 0.8197], ["O", 0.0079, 0.5054, 0.6515], ["Ti", 0.4829, 0.5131, 0.7247], ["N", 0.6117, 0.3168, 0.6581], ["Ti", 0.8149, 0.8145, 0.6755], ["O", 0.1899, 0.8971, 0.8636], ["Ti", 0.4695, 0.605, 0.8326], ["Ti", 0.3525, 0.1611, 0.7387], ["O", 0.3867, 0.4417, 0.8088], ["Al", 0.3268, 0.0051, 0.9463], ["Ti", 0.2061, 0.5941, 0.726], ["Ti", 0.0033, 0.8007, 0.9366], ["O", 0.4383, 0.1614, 0.852], ["O", 0.0896, 0.9548, 0.8112], ["Al", 0.5578, 0.0672, 0.7465], ["N", 0.3387, 0.1729, 0.9573], ["Al", 0.0411, 0.5531, 0.8897], ["N", 0.9327, 0.0373, 0.7702], ["Ti", 0.5815, 0.1977, 0.9302], ["O", 0.3763, 0.354, 0.6987], ["Al", 0.8663, 0.5032, 0.9412], ["Ti", 0.4078, 0.3355, 0.9355], ["Ti", 0.1962, 0.9457, 0.7798], ["Ti", 0.4778, 0.1421, 0.6769], ["Ti", 0.2343, 0.2141, 0.6797], ["O", 0.6858, 0.8202, 0.9619], ["N", 0.4295, 0.8746, 0.8616], ["O", 0.8526, 0.2062, 0.6547], ["N", 0.1795, 0.8367, 0.9576], ["Ti", 0.2986, 0.8089, 0.6684], ["O", 0.8005, 0.6504, 0.6535], ["O", 0.9183, 0.2472, 0.7445], ["N", 0.0381, 0.5531, 0.747], ["N", 0.7686, 0.7449, 0.7877], ["Ti", 0.6282, 0.808, 0.7793], ["O", 0.5015, 0.5219, 0.6505], ["Al", 0.3659, 0.0014, 0.8734], ["O", 0.9065, 0.3966, 0.9101], ["O", 0.8708, 0.878, 0.7113], ["Ti", 0.0076, 0.9831, 0.7406], ["O", 0.4868, 0.6754, 0.9146], ["O", 0.6844, 0.2328, 0.762], ["O", 0.5118, 0.6214, 0.76], ["O", 0.5451, 0.3365, 0.9146], ["O", 0.3181, 0.6683, 0.9609], ["O", 0.4566, 0.9861, 0.6544], ["O", 0.5529, 0.1108, 0.7091], ["O", 0.7524, 0.3113, 0.8486], ["Ti", 0.8917, 0.9043, 0.8082], ["O", 0.3899, 0.0421, 0.9104], ["Ti", 0.83, 0.2568, 0.8765], ["O", 0.5595, 0.0367, 0.8187], ["Ti", 0.9879, 0.4483, 0.8245], ["N", 0.4773, 0.7484, 0.808], ["O", 0.1553, 0.5202, 0.8042], ["O", 0.8024, 0.9486, 0.9054], ["O", 0.2402, 0.2669, 0.8541], ["N", 0.0271, 0.3805, 0.8619], ["Ti", 0.8247, 0.1221, 0.779], ["Al", 0.4798, 0.6518, 0.67], ["Al", 0.3382, 0.5442, 0.9383], ["O", 0.3223, 0.1542, 0.6513], ["O", 0.5276, 0.4711, 0.8555], ["O", 0.0447, 0.2345, 0.9088], ["N", 0.3918, 0.047, 0.7607], ["O", 0.194, 0.1058, 0.7593], ["N", 0.3015, 0.6831, 0.7602], ["N", 0.228, 0.8197, 0.8053], ["Ti", 0.1829, 0.3648, 0.877], ["O", 0.8946, 0.2792, 0.8034], ["N", 0.8951, 0.1712, 0.9573], ["Ti", 0.9399, 0.0531, 0.9293], ["O", 0.193, 0.385, 0.9584], ["Ti", 0.6415, 0.497, 0.6705], ["Ti", 0.8833, 0.6632, 0.7734], ["Ti", 0.8663, 0.3949, 0.7409], ["O", 0.5534, 0.309, 0.8074], ["O", 0.4866, 0.3483, 0.7483], ["O", 0.1725, 0.2928, 0.6531], ["O", 0.7325, 0.6758, 0.9042]]}, "definitions": "The barrier for holes is the channel's valence edge less the insulator's, and that for electrons is the insulator's conduction edge less the channel's. By our own rule, the glass's valence edge passes over one filled level for every 20 anions, which in oxides usually puts it 0.2 to 0.7 eV under the highest, and with nitrogen can put it further. Its conduction edge passes over up to as many empty levels that are spread over fewer than ten atoms.", "run_times": ["r²SCAN and HSE06 on the channel's crystal (4 atoms): 11 s on 16 vCPUs (Intel Xeon).", "melt, quench and vibrations of the glass with PET-MAD, 6 runs (112 atoms): 1,492 to 2,085 s each on 4 vCPUs (AMD EPYC, Intel Xeon).", "r²SCAN relaxation of the glass in the DFT code, 6 runs (112 atoms): 224 to 932 s each on 16 vCPUs (Intel Xeon).", "levels of the glass in the DFT code, once with HSE06 and twice with dielectric-dependent PBE0, 6 runs (112 atoms): 419 to 773 s each on 16 vCPUs (Intel Xeon).", "melt and quench of the insulator on the channel with PET-MAD, 10 runs (296 atoms): 1,299 to 1,741 s each on 16 vCPUs (AMD EPYC).", "r²SCAN relaxation of the stack in the DFT code, 10 runs (386 atoms): 446 to 1,219 s each on 16 vCPUs (Intel Xeon)."]}